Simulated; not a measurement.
{"material": "amorphous Al₃₆Zr₃₃Hf₃₁ oxide", "family": "amorphous high-κ oxides", "design": {"base": "Al", "second": "Zr", "second_percent": 33, "third": "Hf", "third_percent": 31, "fourth": null, "fourth_percent": 0, "nitrogen": 0}, "nominal_atomic_percent": {"Al": 12.77, "Hf": 10.99, "O": 64.54, "Zr": 11.7}, "method": "One cell of this glass, which learned potentials quenched from the melt and DFT then relaxed. One cell's values scatter about the glass's. Springs kept the hot anions from pairing. So fast a quench leaves more disorder than a real glass has, and the composition may really crystallise or unmix. VASP then calculated the cells in r²SCAN+rVV10 at one k-point, without spin. A cell counts as relaxed if no force is over 0.15 eV/Å. A learned potential proposes how the ions follow a strain or a field, and directions in which it slides are pinned. That can leave one cell's modulus a fifth too high. The moduli are Voigt's averages, an upper bound. Neighbours are counted within 1.32 times the cation's usual distance to its three nearest anions, and their means are over the cations. The mean bond length averages each kind of bond's median. The formation energy is from the elements' crystals and molecules, whose runs had their own cutoff and k-meshes, with no correction. The electrons' responses are plain r²SCAN's. The spectrum is of independent electrons on a finer mesh, with the empty bands raised by HSE06's shift. Tauc's line is fitted where α is 30,000 to 200,000 per cm, and no gap is given where it ends well below the cells' lowest transitions. The index is at 633 nm, from ε∞ in a finite field, with that spectrum's dispersion.", "check_against_measurements": {"summary": "Against measurements on dense films and bulk glasses of oxides and oxynitrides, this method's mean error, and its root-mean-square error in a change, were: density 1% low and 5% (45 cases); Young's modulus 18% low and 21% (29 cases); index 1% high and 3% (34 cases); dielectric constant κ 3% low and 37% (76 cases); Tauc gap 13% low and 23% (31 cases, and 1 with no value). Over amorphous materials of all sorts, they were 1% high and 2% for 50 bond lengths, and 1% high and 13% for 53 coordination numbers. No formation energy or thermal conductivity was compared.", "properties": {"density": {"bar": "met", "least_change_taken_as_resolved": "12%"}, "Young's modulus": {"bar": "missed, with an error in a change of 21% (23% among films), against a bar of 11% and 64% for predicting no change", "least_change_taken_as_resolved": "26%"}, "refractive index": {"bar": "missed, with an error in a change of 4.1% among films, against a bar of 3.5% and 19% for predicting no change", "least_change_taken_as_resolved": "7%"}, "dielectric constant κ": {"bar": "missed, with an error in a change of 37% (45% among films), against a bar of 15% and 90% for predicting no change", "least_change_taken_as_resolved": "57%"}, "Tauc gap": {"bar": "missed, with an error in a change of 23%, against a bar of 9% and 39% for predicting no change", "least_change_taken_as_resolved": "26%"}, "mean bond length": {"bar": "missed, with an error in a change of 2.7% among films, against a bar of 2% and 22% for predicting no change", "least_change_taken_as_resolved": "4%"}, "mean coordination number": {"bar": "missed, with an error in a change of 13% (15% among films), against a bar of 10% and 69% for predicting no change", "least_change_taken_as_resolved": "17%"}}}, "known_limit": "In the comparison with measurements, five of nine films with much La or Zr had a calculated κ of 1.6 to 1.8 times the measured one, though two of LaLuO₃ had a third too little. So a rise in κ that comes from adding either may not be real.", "atoms_in_the_cell": {"Al": 12, "Hf": 11, "O": 62, "Zr": 11}, "density_g_per_cm3": 6.218, "youngs_modulus_gpa": 114.99, "mean_coordination": 5.706, "mean_bond_length_angstrom": 2.026, "formation_energy_ev_per_atom": -3.52, "static_dielectric_constant": 17.649, "refractive_index": 2.001, "tauc_gap_ev": 5.418, "bulk_modulus_gpa": 102.595, "shear_modulus_gpa": 43.783, "electronic_dielectric_constant": 3.897, "hse06_gap_between_levels_at_gamma_ev": 5.49, "failures": [], "structure_from_the_learned_potential": {"cubic_cell_side_angstrom": 10.474, "positions_angstrom": {"Al": [[2.389, 2.366, 4.617], [8.218, 0.022, 10.44], [6.759, 2.585, 4.635], [4.902, 0.68, 6.061], [7.768, 9.243, 4.202], [9.295, 2.012, 8.685], [1.946, 7.749, 6.43], [5.997, 0.721, 2.203], [8.255, 8.323, 1.536], [0.061, 9.598, 8.85], [8.907, 6.033, 2.73], [8.027, 4.847, 4.713]], "Hf": [[9.332, 7.076, 7.132], [1.043, 4.902, 8.274], [10.026, 2.744, 6.033], [2.191, 1.592, 7.902], [9.041, 4.795, 10.452], [0.241, 9.097, 4.239], [3.168, 1.419, 0.72], [3.38, 9.855, 3.84], [5.772, 1.24, 9.176], [4.354, 5.153, 5.833], [0.891, 3.644, 1.891]], "O": [[9.213, 6.762, 1.121], [7.875, 8.74, 10.242], [0.696, 8.326, 2.423], [1.973, 9.149, 5.263], [0.392, 4.58, 6.327], [3.943, 8.164, 2.985], [4.586, 5.291, 3.404], [8.468, 3.093, 4.689], [6.663, 0.655, 0.552], [6.153, 2.396, 2.965], [5.238, 5.483, 7.718], [6.594, 7.495, 1.56], [1.401, 0.131, 3.274], [9.35, 9.006, 7.713], [4.944, 2.54, 0.296], [2.666, 6.42, 5.496], [3.786, 1.289, 4.676], [7.25, 7.207, 8.016], [3.359, 8.182, 7.447], [5.978, 3.137, 8.487], [9.123, 10.214, 4.815], [2.789, 7.216, 0.006], [2.768, 2.723, 9.528], [9.699, 5.47, 4.169], [0.933, 6.946, 7.792], [6.576, 9.857, 3.154], [0.865, 3.146, 3.868], [6.591, 1.172, 5.623], [7.158, 5.255, 9.868], [4.059, 0.288, 9.622], [9.921, 0.47, 9.835], [8.498, 3.195, 7.394], [2.929, 4.626, 7.747], [9.651, 1.044, 7.1], [0.75, 5.002, 10.407], [1.473, 5.553, 2.508], [3.036, 3.142, 2.072], [1.647, 10.16, 8.302], [8.611, 7.941, 3.32], [7.279, 5.522, 3.258], [1.458, 1.833, 6.021], [4.245, 0.501, 2.191], [0.157, 7.491, 5.52], [7.308, 8.717, 5.831], [4.09, 1.617, 7.328], [9.473, 4.348, 1.902], [4.647, 9.509, 5.443], [8.974, 9.993, 1.6], [8.882, 2.938, 10.11], [0.473, 2.858, 8.234], [5.377, 6.882, 5.366], [4.704, 5.171, 0.433], [0.436, 8.563, 10.223], [2.952, 3.974, 4.986], [7.775, 0.826, 8.789], [5.917, 10.205, 7.571], [5.058, 8.223, 9.197], [1.087, 1.793, 1.102], [2.353, 9.987, 0.62], [9.377, 5.532, 8.512], [8.106, 5.748, 6.183], [6.168, 4.061, 5.469]], "Zr": [[5.495, 7.036, 3.281], [5.455, 8.199, 6.982], [4.353, 4.128, 9.228], [1.248, 5.308, 4.575], [4.866, 3.888, 1.985], [6.528, 7.233, 9.971], [1.117, 6.971, 0.927], [7.234, 4.762, 7.772], [3.113, 8.878, 9.416], [0.535, 10.27, 1.315], [7.953, 10.424, 6.819]]}}, "structure_relaxed_by_dft": {"cubic_cell_side_angstrom": 10.458, "positions_angstrom": {"Al": [[2.382, 2.362, 4.601], [8.198, 0.029, 10.424], [6.745, 2.571, 4.624], [4.9, 0.67, 6.056], [7.758, 9.226, 4.196], [9.29, 2.008, 8.673], [1.941, 7.74, 6.419], [5.984, 0.712, 2.201], [8.242, 8.311, 1.528], [0.064, 9.575, 8.835], [8.888, 6.004, 2.722], [7.982, 4.835, 4.708]], "Hf": [[9.312, 7.056, 7.12], [1.048, 4.889, 8.259], [10.012, 2.731, 6.006], [2.192, 1.595, 7.894], [9.026, 4.778, 10.439], [0.243, 9.094, 4.232], [3.161, 1.422, 0.715], [3.378, 9.848, 3.843], [5.756, 1.246, 9.146], [4.326, 5.145, 5.834], [0.899, 3.642, 1.877]], "O": [[9.202, 6.746, 1.119], [7.867, 8.729, 10.224], [0.702, 8.325, 2.418], [1.975, 9.137, 5.256], [0.381, 4.57, 6.325], [3.92, 8.154, 2.976], [4.56, 5.286, 3.4], [8.451, 3.081, 4.677], [6.638, 0.651, 0.549], [6.146, 2.382, 2.953], [5.233, 5.503, 7.714], [6.58, 7.493, 1.559], [1.39, 0.151, 3.284], [9.343, 8.989, 7.694], [4.947, 2.557, 0.276], [2.662, 6.41, 5.49], [3.786, 1.292, 4.676], [7.263, 7.191, 8.017], [3.355, 8.162, 7.433], [5.966, 3.137, 8.447], [9.103, 10.207, 4.814], [2.778, 7.191, 10.453], [2.768, 2.744, 9.513], [9.66, 5.459, 4.173], [0.939, 6.932, 7.782], [6.549, 9.833, 3.163], [0.856, 3.146, 3.861], [6.583, 1.166, 5.617], [7.149, 5.229, 9.855], [4.04, 0.299, 9.604], [9.904, 0.465, 9.814], [8.5, 3.19, 7.381], [2.93, 4.607, 7.705], [9.65, 1.038, 7.094], [0.75, 4.98, 10.39], [1.469, 5.55, 2.51], [3.035, 3.147, 2.062], [1.646, 10.145, 8.289], [8.601, 7.929, 3.312], [7.249, 5.505, 3.238], [1.467, 1.837, 6.017], [4.234, 0.504, 2.182], [0.167, 7.472, 5.501], [7.305, 8.692, 5.823], [4.096, 1.605, 7.324], [9.459, 4.339, 1.909], [4.644, 9.486, 5.431], [8.952, 9.984, 1.606], [8.873, 2.916, 10.111], [0.481, 2.848, 8.233], [5.365, 6.863, 5.36], [4.715, 5.189, 0.441], [0.426, 8.545, 10.21], [2.941, 3.967, 4.979], [7.76, 0.836, 8.772], [5.906, 10.188, 7.558], [5.059, 8.222, 9.186], [1.089, 1.79, 1.096], [2.35, 9.966, 0.629], [9.368, 5.512, 8.5], [8.083, 5.74, 6.173], [6.165, 4.057, 5.45]], "Zr": [[5.475, 7.031, 3.277], [5.451, 8.174, 6.974], [4.357, 4.143, 9.217], [1.23, 5.311, 4.57], [4.878, 3.895, 1.986], [6.516, 7.211, 9.961], [1.11, 6.958, 0.934], [7.231, 4.748, 7.758], [3.12, 8.859, 9.399], [0.528, 10.264, 1.305], [7.949, 10.4, 6.811]]}}, "run_times": ["melt and quench on the learned potential PET-MAD-S 1.6 (with VASP's single points, to correct its pressure), 6 runs (96 to 104 atoms): 4,998 to 7,477 s each on 4 vCPUs (AMD EPYC).", "r²SCAN+rVV10 relaxation in VASP, 6 runs (96 to 104 atoms): 308 to 840 s each on 16 vCPUs (AMD EPYC, Intel Xeon).", "r²SCAN response to a field in VASP, 4 runs (96 to 104 atoms): 979 to 2,296 s each on 16 vCPUs (AMD EPYC, Intel Xeon).", "r²SCAN+rVV10 force constants in VASP, 4 runs (96 to 104 atoms): 503 to 751 s each on 16 vCPUs (AMD EPYC, Intel Xeon).", "r²SCAN+rVV10 elastic constants in VASP, 6 runs (96 to 104 atoms): 718 to 1,347 s each on 16 vCPUs (AMD EPYC, Intel Xeon).", "HSE06 levels in VASP, 4 runs (96 to 104 atoms): 165 to 339 s each on 16 vCPUs (AMD EPYC, Intel Xeon).", "r²SCAN optical spectrum in VASP, 4 runs (96 to 104 atoms): 488 to 2,161 s each on 16 vCPUs (AMD EPYC)."]}